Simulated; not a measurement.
{"formula": "Na3Mn3GeO8", "space_group": "C2/m", "property": "effective masses", "method": {"name": "r²SCAN+U without spin–orbit coupling or phonons, as the bare bands' conductivity masses, averaged over each edge's carriers at 300 K", "program": "The DFT code and BoltzTraP2 26.3.1"}, "notes": ["A carrier's mass is the harmonic mean over directions.", "The distance to the next band is the least at one k-point, among the states within 0.1 eV of the edge.", "The masses are averaged over magnetic domains.", "A density-of-states mass is that of one band with both spins which would hold as many carriers.", "The moments are held in their order, which a real crystal may have lost at 300 K. Another order, even of nearly the same energy, can halve or double a heavy mass.", "These masses can depend strongly on the U, and with the same U two codes differed by a quarter in one of our tests. Real carriers in such a crystal may hop as small polarons, which are left out.", "Coordinates of k are in the reciprocal axes of the conventional cell.", "The remaining notes are on the crystal's structure and ground state.", "In our tests on oxides, the gap in r²SCAN with a U missed measured ones by 0.5 eV on average, and was about as often too wide as too narrow.", "r²SCAN+U can choose the wrong magnetic order, or give one to a crystal that really has none."], "caution": "Some of these results are doubtful; see the notes after them.", "structure": {"cell": {"a": 10.961, "b": 5.703, "c": 6.369, "beta": 121.98}, "sites": [["Na", "2a", 0, 0, 0], ["Na", "4e", 0.25, 0.25, 0], ["Mn", "2d", 0, 0.5, 0.5], ["Mn", "4f", 0.25, 0.25, 0.5], ["Ge", "2c", 0, 0, 0.5], ["O", "4i", 0.2148, 0, 0.6739], ["O", "4i", 0.2525, 0, 0.3007], ["O", "8j", -0.0002, 0.2429, 0.3001]], "relaxed_in": "r²SCAN+U (U = 1.7 eV on Mn)", "starting_structure": "a calculated one from the Alexandria database"}, "values": {"electron_mass_mₑ": 1.9, "electron_masses_by_direction_mₑ": {"along b": 0.91, "at 8° from c": 2.7, "at 8° from the normal to the bc plane": 12}, "electron_density_of_states_mass_mₑ": 2.5, "effective_density_of_conduction_states_at_300_K_per_cm3": 1e+20, "conduction_bottom_at": "near k = (0.9, 0.49, −0.46)", "distance_to_the_next_conduction_band_of_its_spin_eV": 0.16, "distance_to_the_conduction_bottom_of_the_other_spin_eV": 0.05, "hole_mass_mₑ": 3.9, "hole_masses_by_direction_mₑ": {"at 5° from a": 1.9, "along b": 4.4, "at 5° from the normal to the ab plane": 32}, "hole_density_of_states_mass_mₑ": 5.6, "effective_density_of_valence_states_at_300_K_per_cm3": 3.4e+20, "valence_top_at": "zone-boundary point k = (0.5, 0.5, 0)", "distance_to_the_next_valence_band_of_its_spin_eV": 0.03, "distance_to_the_valence_top_of_the_other_spin_eV": 0.18}, "ground_state": {"method": "r²SCAN+U", "program": "dft", "energy_above_hull_meV_per_atom": 10, "magnetic_order": "ferrimagnetic", "kind_of_order_is_decided_in_this_method": false}, "notes_on_the_results": {"notes": ["The gap of these bands, 1.67 eV, is well under HSE06's, 3.16, but HSE06 can overstate the gaps of such compounds, so either may be the nearer.", "The remaining notes are on the crystal's structure and ground state.", "The magnetic order is undecided, since the lowest states are too close to rank with confidence.", "The gap depends on the order: in r²SCAN+U and on the same k-points, another state, with opposed spins and no net moment, has a gap that is 0.09 eV wider."], "on_the_method": {"known_error": "We have no test on magnets or on bands as narrow as its holes', whose masses depend strongly on the functional and the U, and whose real carriers often hop as small polarons."}}, "run_times": {"this_property": ["r²SCAN+U single point with band energies, 6 runs (15 atoms, 240 k-points, spin-polarised): from 12 s (bands at 1 k-point) to 30 s (bands at 320 k-points) on 16 vCPUs (AMD EPYC), summing to 2.3 min.", "BoltzTraP2, band interpolation and Boltzmann transport (15 atoms, 6 bands, 712 irreducible k-points): 15 s on 4 vCPUs (AMD EPYC).", "Together these used 37 vCPU-minutes."]}}